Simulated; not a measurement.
{"formula": "Cu4AuZn", "space_group": "P6/mmm", "property": "electric field gradients and quadrupole couplings", "method": {"name": "r²SCAN", "program": "dft", "known_error": "These runs use's own PAW data, which differ from the ground state's."}, "notes": ["The gradients are for atoms at rest. Vzz is the tensor's principal value of largest size. A coupling is the size of eQVzz/h, for the isotope's tabulated quadrupole moment Q (Stone, IAEA, INDC(NDS)-0833, 2021).", "Spin–orbit coupling is left out, which can move the gradients at and beside Au. In our tests it moved some heavy elements' by next to nothing, and Bi's in Bi₂Se₃ by over half."], "caution": "Some of these results are doubtful; see the notes after them.", "structure": {"cell": {"a": 4.171, "c": 5.15}, "sites": [["Cu", "4h", "1/3", "2/3", 0.2563], ["Au", "1a", 0, 0, 0], ["Zn", "1b", 0, 0, 0.5]], "relaxed_in": "r²SCAN", "starting_structure": "a calculated one from the Alexandria database"}, "values": {"sites": {"Cu": {"Vzz_1e21_V_per_m2": 1.07, "asymmetry": 0.0, "isotope": "63Cu", "quadrupole_coupling_size_MHz": 5.68, "highest_NQR_line_MHz": 2.84}, "Au": {"Vzz_1e21_V_per_m2": -7.97, "asymmetry": 0.0, "Vzz_axis": "along c (towards a neighbouring Zn)", "isotope": "197Au", "quadrupole_coupling_size_MHz": 105, "highest_NQR_line_MHz": 52.7}, "Zn": {"Vzz_1e21_V_per_m2": -4.29, "asymmetry": 0.0, "isotope": "67Zn", "quadrupole_coupling_size_MHz": 12.7, "highest_NQR_line_MHz": 3.8}}}, "ground_state": {"method": "r²SCAN", "program": "dft", "energy_above_hull_meV_per_atom": 54, "magnetic_order": "none"}, "notes_on_the_results": {"notes": ["By Löwdin's projections in the DFT code, Au's d orbitals hold 9.74 electrons, and dxy + dx²−y² − (dxz + dyz)/2 − dz² is +0.02, with z along the axis of Vzz. These counts move charge from anions to cations, so they compare only between sites with like neighbours, and to about 0.03 electron. A positive imbalance makes Vzz more positive, but uneven p orbitals, which aren't counted, often outweigh it.", "The gradient at Au is less sure than the known error says. Those of linear gold(I) were 11 to 38% too small, and those of square-planar gold(III) up to 1.9 mm/s off, most of all where the measured one is near zero.", "At Cu and Zn, a coarser mesh of k-points may change the gradient by up to a quarter, or by 0.04 × 10²¹ V/m² where it is small.", "The remaining notes are on the crystal's structure and ground state.", "Another structure of this formula, one from Alexandria in space group P2_1/m, lies 45 meV per atom below the crystal."]}, "run_times": {"this_property": ["r²SCAN single point with electric field gradients (6 atoms, 6,400 k-points): 32 s on 4 vCPUs (Intel Xeon).", "r²SCAN single point with electric field gradients on a coarser k-mesh as a check (6 atoms, 2,925 k-points): 13 s on 4 vCPUs (Intel Xeon).", "r²SCAN single point (6 atoms, 1,440 k-points): 19 s on 4 vCPUs (Intel Xeon).", "Together these used 4.3 vCPU-minutes."]}}